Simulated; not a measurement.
{"step": "HN(CH3)2* → N(CH3)2* + H*", "face": "HfN(100)", "about": "Part of a network of reactions for the thermal atomic layer deposition of HfN on itself. The slab was cut from the crystal at rev-vdW-DF2's lattice (a = 4.529 Å), and is 6.9 Å thick, with its lowest 50% of atoms held and Hf and N outermost. In rev-vdW-DF2 it had the lowest surface energy of 6 endings with the film's own formula, of 6 low-index faces that aren't polar, each in its smallest cell. In rev-vdW-DF2's tests of this slab with Cl, CO and an adatom, a finer k-mesh than the energies' moved an energy of adsorption by up to 0.02 eV (1.1%), a wider cell (where the site was the same) by 0.01 eV (0.6%), and more held layers by 0.07 eV (3.0%), where the percentages are of those energies' mean size. Its low work function can bring the program's warning of density in the vacuum, but 7.5 Å more vacuum moved the energies of NH₃, NH₂ and Br by at most 0.001 eV (0.1% of their binding). Vibrations are taken on a rigid slab, so by the reduced mass the stretch of a bond to one of its N, other than H's, can be a quarter or more too low.", "method": "Plane-wave PAW DFT in our DFT code. rev-vdW-DF2 made the structures and vibrations, from starts that learned potentials proposed, and r²SCAN+rVV10, optB88-vdW and RPBE are single points on those structures. optB88-vdW is close kin to rev-vdW-DF2, so their agreement shows little, and RPBE has no dispersion, so it binds large fragments too weakly. A star marks what is adsorbed. Each fragment is alone in its cell on a clean face, where a film that grows is crowded and rough. Energies are electronic, with no zero-point energy unless they say so. The slab is Hf40N40, with its lowest 40 atoms held, in a cell of 1.03 nm² by 25 Å, with a dipole correction. Its k-mesh is 2×2 shifted for structures and 3×3 for energies, which are extrapolated from a Gaussian smearing of 0.2 eV. Each energy had a search for lower electronic states. rev-vdW-DF2's also tested for a magnet, and the other methods have spin only where it found one. Wavenumbers are with the slab held still, so by the reduced mass the stretch of a bond to one of its atoms is too low, by up to about half where that atom is much the lighter. Reactants and products are each at their lowest found, and apart, from runs that aren't among those timed here. Free molecules and solids were relaxed in rev-vdW-DF2 too, in cells and meshes of their own, and each method has one cutoff for them and the slab. Atoms count as bonded within 1.22 times the sum of their covalent radii plus 0.1 Å, and hollows of different stacking aren't told apart.", "search": "The learned potential PET-MAD began 18 scans and 40 guesses with the bonds half made, and refined the lowest, which it also tried at 24 other places. Another learned potential climbed from 32 copies of the lowest tops. DFT tried 2 of the lowest paths, and a lower one may exist. Moves between sites and conformers are taken to be faster than the step. One calculator jumped between all these structures, which is the likely cause of any warning on its trajectory's energy.", "known_errors": ["Against 15 barriers of small molecules on Ru, Rh, Ir and NiAl, derived from measurements (three are those of functionals that match molecular beams, one of them RPBE), the mean absolute error was 0.41 eV (46% of the mean size) in rev-vdW-DF2, 0.50 (55%) in r²SCAN+rVV10, 0.35 (39%) in optB88-vdW and 0.16 (18%) in RPBE. On average rev-vdW-DF2 put the 7 from the gas 0.56 eV (77%) too low, the 5 splittings on the surface 0.29 eV (31%) too low and the 3 recombinations 0.28 eV (22%) too high. In rev-vdW-DF2, 29 differences between them of over 0.2 eV (0.87 on average) were 58% off, and 86% had the right sign. So rev-vdW-DF2 missed our pass mark (0.2 eV and 25%, with differences under 50% off and 85% right in sign). RPBE met it. Trends between faces are barely tested. No measured case had a halogen, a precursor or a large ligand, or was on Mo or a silicide.", "A random 162 steps were searched again on PET-MAD alone, about three times as hard and from another seed. In rev-vdW-DF2 its top was over 0.1 eV lower (about 14% of a typical barrier) in 24, and that much higher in 11. Only 10 of the lower ones were converged saddles that lead to the products, and those were at most 0.5 eV lower.", "As a test of the program alone, VASP made r²SCAN+rVV10 single points on the same structures for 1099 steps of smaller fragments without spin. Its barriers differed from our DFT code's by a mean 0.004 eV (0.6% of their mean size), and by at most 0.03."], "outcome": "The top is a saddle that was converged on DFT's forces, with a negative curvature along its mode. DFT relaxations from its two sides gave the structures before and after it. Those could stop at 0.05 eV/Å, so either may be a shelf and no true minimum.", "top_above_the_reactants_eV": {"rev-vdW-DF2": 0.99, "r²SCAN+rVV10": 0.96, "optB88-vdW": 0.94, "RPBE": 1.03, "range": "0.09 eV, 9% of their mean size (0.05 eV without RPBE)"}, "top_above_the_free_molecule_eV": {"rev-vdW-DF2": -0.22, "r²SCAN+rVV10": -0.4, "optB88-vdW": -0.36, "RPBE": 0.67, "range": "1.07 eV, 259% of their mean size (0.18 eV without RPBE)", "signs": "differ, but only by RPBE's"}, "reaction_energy_eV": {"rev-vdW-DF2": -0.44, "r²SCAN+rVV10": -0.72, "optB88-vdW": -0.6, "RPBE": -0.68, "range": "0.28 eV, 46% of their mean size (0.28 eV without RPBE)", "signs": "agree"}, "rates": {"about": "By transition-state theory, at kT/h over the highest in free energy of the top and the two sides, with no tunnelling, diffusion or count of equivalent paths. Where two fragments meet, a constant is per site, and is to be multiplied by both coverages. The adsorbate's atoms vibrate harmonically on a rigid slab, with imaginary modes and those under 50 cm⁻¹ raised to that, which understates the entropy of what is loosely bound.", "°C": [200, 300, 400], "forward": {"rev-vdW-DF2_zero_point_change_to_the_top_eV": -0.25, "rev-vdW-DF2_prefactor_over_the_top_at_300_°C_per_s": "5.6e+12", "log10_rate_constant_per_s": {"rev-vdW-DF2": [4.8, 6.2, 7.3], "r²SCAN+rVV10": [5.1, 6.5, 7.5], "optB88-vdW": [5.3, 6.6, 7.6], "RPBE": [4.3, 5.9, 7.0], "range": [1.0, 0.7, 0.6], "range_without_RPBE": [0.5, 0.4, 0.3]}}, "backward": {"rev-vdW-DF2_zero_point_change_to_the_top_eV": 0.0, "rev-vdW-DF2_prefactor_over_the_top_at_300_°C_per_s": "9.6e+11", "log10_rate_constant_per_s": {"rev-vdW-DF2": [-3.2, -0.6, 1.3], "r²SCAN+rVV10": [-6.0, -2.8, -0.6], "optB88-vdW": [-4.5, -1.6, 0.4], "RPBE": [-6.2, -3.1, -0.8], "range": [3.0, 2.5, 2.1], "range_without_RPBE": [2.8, 2.2, 1.9]}}, "from_the_gas": {"about": "Of an ideal gas that is trapped at every collision, and then either leaves or takes this step, on 15 sites a nm².", "collisions_per_site_and_s_at_10_Pa": [12000.0, 11000.0, 10000.0], "log10_chance_per_collision": {"rev-vdW-DF2": [-0.3, -0.7, -1.1], "r²SCAN+rVV10": [0.0, 0.0, -0.2], "optB88-vdW": [0.0, -0.1, -0.3], "RPBE": [-9.5, -8.4, -7.6], "range": [9.5, 8.4, 7.4], "range_without_RPBE": [0.3, 0.7, 0.9]}}}, "in_rev-vdW-DF2": {"apart": {"HN(CH3)2*": "N to 1 Hf", "N(CH3)2*": "N to 1 Hf", "H*": "H to 1 Hf"}, "along_the_path": {"before": {"eV_against_the_top_on_the_structures_mesh": -0.93, "parting_N5–H6_Å": 1.03, "bonded": "N to 1 Hf"}, "top": {"eV_against_the_top_on_the_structures_mesh": 0.0, "parting_N5–H6_Å": 1.51, "bonded": "N to 1 Hf; H to 1 Hf"}, "after": {"eV_against_the_top_on_the_structures_mesh": -1.42, "parting_N5–H6_Å": 3.33, "bonded": "N to 1 Hf; H to 1 Hf"}}, "at_the_top": {"bonds_to_the_slab_Å": {"N5–Hf(s)": [2.24], "H6–Hf(s)": [2.2]}, "own_bonds_Å": {"C1–N5": 1.46, "N5–C7": 1.46}, "bader_charge_e": -0.65, "bader_charges_e": {"C1": 0.33, "N5": -1.03, "C7": 0.33}, "work_function_eV": {"clean": 2.87, "with_it": 2.99}, "d_band_centre_of_the_bonded_atoms_when_clean_eV": 1.44, "largest_move_of_a_slab_atom_Å": 0.16, "wavenumbers_cm-1": "1359i 74 99 122 156 184 233 238 333 490 855 902 981 1025 1067 1119 1140 1187 1361 1383 1413 1425 1430 1438 2866 2868 2920 2922 2927 2932", "structure_Å": "C1 0.00 0.00 2.97; H2 0.13 0.95 2.42; H3 0.54 0.10 3.93; H4 -1.07 -0.14 3.19; N5 0.54 -1.09 2.17; H6 1.94 -0.62 1.89; C7 0.76 -2.29 2.97; H8 -0.18 -2.82 3.19; H9 1.44 -2.97 2.42; H10 1.26 -2.05 3.93; Hf(s) -0.04 -1.28 0.01; Hf(s) 3.02 -0.26 0.01"}}, "notes": ["No barrier was sought between the gas and its adsorbed state."], "run_times": ["a search for a fragment's poses with the learned potential PET-MAD (90 atoms): 425 s on 16 vCPUs (Intel Xeon).", "a search for a step's saddles with the learned potential PET-MAD (90 atoms): 1,269 s on 16 vCPUs (Intel Xeon).", "rev-vdW-DF2 search for a saddle and its ends in our DFT code, with the learned potential PET-MAD choosing the steps (90 atoms): 882 s on 16 vCPUs (Intel Xeon).", "rev-vdW-DF2 relaxation of a slab in our DFT code (80 atoms): 41 s on 16 vCPUs (AMD EPYC).", "rev-vdW-DF2 single point on a slab in our DFT code, with a search for lower electronic states, 3 runs (80 to 90 atoms): 50 to 710 s each on 16 vCPUs (AMD EPYC, Intel Xeon).", "r²SCAN+rVV10 single point on a slab in our DFT code, with a search for lower electronic states, 2 runs (80 to 90 atoms): 185 to 538 s each on 16 vCPUs (AMD EPYC, Intel Xeon).", "optB88-vdW single point on a slab in our DFT code, with a search for lower electronic states, 2 runs (80 to 90 atoms): 68 to 86 s each on 16 vCPUs (AMD EPYC).", "RPBE single point on a slab in our DFT code, with a search for lower electronic states, 2 runs (80 to 90 atoms): 60 to 260 s each on 16 vCPUs (AMD EPYC, Intel Xeon).", "searches for saddles and their ends with a learned potential, and not DFT (90 atoms): 18 s on one shared H100.", "rev-vdW-DF2 force constants of an adsorbate by finite differences in our DFT code, 2 runs (90 atoms): 1,210 to 1,649 s each on 16 vCPUs (Intel Xeon)."]}